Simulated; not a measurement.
{"formula": "BaCu3GaS4", "space_group": "P3_221", "property": "Bader charges", "method": {"name": "r²SCAN, with Bader's analysis of the density", "program": "our DFT code", "known_error": "In our tests on over 100 crystals, our DFT code's and VASP's mean charges of an element differed by 0.01 e in the median, and by about 0.3 e at most, in perchlorates, where our DFT code's match a calculation with all the electrons."}, "notes": ["A Bader charge is not an oxidation state: in a salt it's usually smaller, and in an alloy it also counts how the atoms share the space.", "Our own script averages the atoms' charges, and gives any maximum of the density on a bond between two like atoms of a non-metal or metalloid to those atoms.", "The remaining notes are on the crystal's structure and ground state.", "r²SCAN puts Cu's and Ag's filled d levels too high, so such a compound's gap is typically 0.6 to 1.1 eV too narrow, and can close."], "values": {"mean_charges_e": {"Ba": 1.48, "Cu": 0.46, "Ga": 1.29, "S": -1.04}, "mean_basin_volumes_Å3": {"Ba": 25.3, "Cu": 13.8, "Ga": 12.6, "S": 24.8}}, "structure": {"cell": {"a": 6.316, "c": 15.539}, "sites": [["Ba", "3a", 0.4603, 0, "2/3"], ["Cu", "3b", 0.7879, 0, "1/6"], ["Cu", "6c", 0.0693, 0.4518, 0.5833], ["Ga", "3b", 0.2813, 0, "1/6"], ["S", "6c", 0.0393, 0.5387, 0.9441], ["S", "6c", 0.1137, 0.7904, 0.5017]], "relaxed_in": "r²SCAN", "starting_structure": "a calculated one from the Open Quantum Materials Database"}, "ground_state": {"method": "r²SCAN", "program": "our DFT code", "energy_above_hull_meV_per_atom": 8, "magnetic_order": "none"}, "run_times": {"this_property": ["Our DFT code, r²SCAN single point with Bader charges (27 atoms, 72 k-points): 82 s on 4 vCPUs (AMD EPYC)."]}}